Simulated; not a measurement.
{"formula": "MnPt9Zn2", "space_group": "P4/mmm", "property": "electric field gradients and quadrupole couplings", "method": {"name": "r²SCAN", "program": "dft", "known_error": "These runs use the DFT code's usual PAW data, as the ground state did."}, "notes": ["The gradients are for atoms at rest. Vzz is the tensor's principal value of largest size. A coupling is the size of eQVzz/h, for the isotope's tabulated quadrupole moment Q (Stone, IAEA, INDC(NDS)-0833, 2021). A site's number counts its element's sites in the structure's order.", "Spin–orbit coupling is left out, which can move the gradients at and beside Pt. In our tests it moved some heavy elements' by next to nothing, and Bi's in Bi₂Se₃ by over half.", "The gradients are those of the magnetic state, whose order, uneven filling of the orbitals or slight distortion can give a site a gradient or an asymmetry that the structure's symmetry forbids. Where it makes a site's atoms differ, the largest is given. An NQR line leaves out the hyperfine field of that order, which would split it.", "The remaining notes are on the crystal's structure and ground state.", "r²SCAN can give a metal moments that are too large, or that the real one lacks, and can choose the wrong order."], "caution": "Some of these results are doubtful; see the notes after them.", "values": {"sites": {"Mn": {"Vzz_1e21_V_per_m2": -0.43, "asymmetry": 0.0, "isotope": "55Mn", "quadrupole_coupling_size_MHz": 3.44, "highest_NQR_line_MHz": 1.03}, "Pt1": {"Vzz_1e21_V_per_m2": -7.14, "asymmetry": 0.0, "Vzz_axis": "along c"}, "Pt2": {"Vzz_1e21_V_per_m2": -7.45, "asymmetry": 0.0, "Vzz_axis": "at right angles to c"}, "Pt3": {"Vzz_1e21_V_per_m2": -6.99, "asymmetry": 0.0, "Vzz_axis": "along c"}, "Pt4": {"Vzz_1e21_V_per_m2": -7.36, "asymmetry": 0.14, "Vzz_axis": "at right angles to c"}, "Zn": {"Vzz_1e21_V_per_m2": 0.0}}}, "structure": {"cell": {"a": 3.903, "c": 11.671}, "sites": [["Mn", "1a", 0, 0, 0], ["Pt", "1c", 0.5, 0.5, 0], ["Pt", "2e", 0, 0.5, 0.5], ["Pt", "2h", 0.5, 0.5, 0.3334], ["Pt", "4i", 0, 0.5, 0.1672], ["Zn", "2g", 0, 0, 0.335]], "relaxed_in": "r²SCAN", "starting_structure": "a calculated one from the Alexandria database"}, "ground_state": {"method": "r²SCAN", "program": "dft", "energy_above_hull_meV_per_atom": 0, "magnetic_order": "ferromagnetic", "kind_of_order_is_decided_in_this_method": false}, "notes_on_the_results": {"notes": ["By Löwdin's projections in the DFT code, Pt1's d orbitals hold 9.02 electrons, and dxy + dx²−y² − (dxz + dyz)/2 − dz² is +0.09, with z along the axis of Vzz; Pt2's d orbitals hold 9.06 electrons, and dxy + dx²−y² − (dxz + dyz)/2 − dz² is +0.12, with z along the axis of Vzz; Pt4's d orbitals hold 9.03 electrons, and dxy + dx²−y² − (dxz + dyz)/2 − dz² is +0.09, with z along the axis of Vzz. These counts move charge from anions to cations, so they compare only between sites with like neighbours, and to about 0.03 electron. A positive imbalance makes Vzz more positive, but uneven p orbitals, which aren't counted, often outweigh it.", "At Zn, Vzz is under 0.005 in size, and is counted as zero.", "The gradient at Pt1, Pt2, Pt3 and Pt4 is what is left of large parts that cancel.", "At Mn, a coarser mesh of k-points may change the gradient by up to a quarter, or by 0.04 × 10²¹ V/m² where it is small.", "We haven't compared a gradient at Pt1, Pt2, Pt3 and Pt4 with measurement, so the known error doesn't cover it.", "The remaining notes are on the crystal's structure and ground state.", "The magnetic order is undecided, since the lowest states are too close to rank with confidence."]}, "run_times": {"this_property": ["r²SCAN single point with electric field gradients (12 atoms, 1,024 k-points, spin-polarised): 2.3 min on 16 vCPUs (Intel Xeon).", "r²SCAN single point with electric field gradients on a coarser k-mesh as a check (12 atoms, 486 k-points, spin-polarised): 2.9 min on 4 vCPUs (Intel Xeon).", "r²SCAN single point (12 atoms, 648 k-points, spin-polarised): 35 s on 16 vCPUs (AMD EPYC).", "Together these used 58 vCPU-minutes."]}}